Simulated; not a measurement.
{"formula": "Zn3Ga4Al", "space_group": "R-3m", "property": "orbital make-up of the electronic states", "method": {"name": "r²SCAN, with Löwdin's projections of the states", "program": "our DFT code", "known_error": "In our tests on 61 crystals, our DFT code and VASP agreed within 0.05 eV on a centre and 1 point on a share nine times in ten, but another choice of orbitals often changes a share by 10 to 60% of itself, and typically moves a centre by 0.1 eV, or by 0.3 for an early metal's d and 0.7 for a metal's p."}, "notes": ["Our DFT code projects the states on free atoms' orbitals, made orthogonal by Löwdin's method, and our own script averages over energy, so counts and shares are approximate.", "A shell's centre is the mean energy of the middle 80% of its filled states, over all its element's atoms, and its marks are the means around their 10% and 90% points. Its count includes its share of the bonds, so a formally empty shell has one too.", "In our tests against measurement (in arXiv:1505.05245 and arXiv:2007.11150), r²SCAN put the d states of Zn and Cd 1.6 to 3.2 eV too high.", "Energies are from the Fermi level, and states are counted down to −17 eV. A shell may have gaps between its marks, so its centre is a mean and needn't be a level. Weight in a distant band can pull a mark far out, and the centre too.", "Densities of states are of both spins, and are converged to about 5%, except beside narrow peaks and in dips. Those at the Fermi level are averaged over about 0.1 eV, so beside a steep edge they take in its tail.", "The rest of the states lies in shells that aren't named, such as most elements' outer s, or in no orbital, as between the atoms. Most metals' empty p shells aren't projected on, so their neighbours' counts and shares take in part of that weight."], "values": {"filled_shells": {"Zn 3d": {"electrons_per_atom": 9.9, "centre_eV": -7.73, "lower_mark_eV": -8.1, "upper_mark_eV": -7.4}, "Ga 4s": {"electrons_per_atom": 1.5, "centre_eV": -5.83, "lower_mark_eV": -9.6, "upper_mark_eV": -1.4}, "Ga 4p": {"electrons_per_atom": 2.4, "centre_eV": -3.72, "lower_mark_eV": -8.4, "upper_mark_eV": -0.7}, "Al 3p": {"electrons_per_atom": 1.9, "centre_eV": -4.6, "lower_mark_eV": -9.1, "upper_mark_eV": -0.8}}, "states_at_the_fermi_level_per_eV_per_atom": 0.33, "mean_states_per_eV_per_atom_in_ranges_from_the_fermi_level": {"−1.5 to 0 eV": 0.34, "−0.3 to 0 eV": 0.35, "0 to 0.3 eV": 0.34, "0 to 1.5 eV": 0.35}, "shares_at_the_fermi_level_percent": {"Ga 4p": 51, "Ga 4s": 16, "Al 3p": 8, "Zn 3d": 1, "the rest": 24}, "states_at_the_fermi_level_per_eV_per_atom_of_its_element": {"Zn 3d": 0.011, "Ga 4s": 0.1, "Ga 4p": 0.34, "Al 3p": 0.22}}, "structure": {"cell": {"a": 4.155, "c": 27.934}, "sites": [["Zn", "3a", 0, 0, 0], ["Zn", "6c", 0, 0, 0.2499], ["Ga", "6c", 0, 0, 0.1215], ["Ga", "6c", 0, 0, 0.3746], ["Al", "3b", 0, 0, 0.5]], "relaxed_in": "r²SCAN", "starting_structure": "a calculated one from the Alexandria database"}, "ground_state": {"method": "r²SCAN", "program": "our DFT code", "energy_above_hull_meV_per_atom": 180, "magnetic_order": "none"}, "notes_on_the_results": {"notes": ["Within 1.5 eV of the Fermi level the density of states, per eV and atom and averaged over about 0.1 eV, is highest (0.38) at +1.05 eV. Within 1.5 eV of the Fermi level it is lowest (0.31) at the lower end of that range."]}, "run_times": {"this_property": ["Our DFT code, r²SCAN single point with density of states (8 atoms, 10×10×10 k-mesh, 18×18×18 k-mesh for the density of states): 16 s on 16 vCPUs (AMD EPYC)."]}}